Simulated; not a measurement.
{"property": "formation energy and charge levels of a defect in a 2D semiconductor or insulator", "host": "monolayer WTe₂ (2H)", "formula": "WTe2", "defect": "W on a site of Te", "symbol": "W_Te", "series": ["Atoms on a site of Te, in monolayer WTe₂, with what is put in changing", "Monolayers with W on the site of an anion, with the host changing"], "method": "Plane-wave PAW DFT in our DFT code, on a free-standing monolayer that repeats only in its plane, with no symmetry and no vibrations. r²SCAN+rVV10 made 83 rough relaxations in a cell of 36 sites at one k-point, from different sites, remade bonds, random moves and net spins, and from the lowest neutral shapes among 120 relaxations in the learned potential PET-MAD and in another. r²SCAN+rVV10 relaxed the lowest few at each charge in the main cell of 108 sites at Γ, and HSE06, which has no dispersion here, relaxed the lowest few of those, and each charge's shape at the next. r²SCAN+rVV10 also tried HSE06's lowest. rev-vdW-DF2 relaxed only r²SCAN+rVV10's lowest, or failing that HSE06's. Each of these three functionals has its own lattice, which is held. Forces were brought under 0.025 eV/Å. The charges from −2 to +2 were tried. The screened hybrid is a single point on HSE06's structure. It is r²SCAN with a share of exact exchange that follows the sheet's calculated screening, from 5% at short range to 100% at long range. Spin–orbit coupling is only in the values that name it, which are single points with any moment along the normal. Each listed charge's lowest state in the main cell was tested by our DFT code's search for lower electronic states. A charged cell is corrected to a lone defect by our own form of the dielectric-slab correction (after Komsa and others, Phys. Rev. X 4, 031044), with r²SCAN+rVV10's static polarisabilities and the far atoms' potentials.", "lab_check_and_known_error": "This kind missed its lab check for levels, sites and ionisation energies, and passed it for the type of doping. The levels were measured by tunnelling in Mo and W dichalcogenides on substrates, while these sheets are free, and are themselves uncertain by 0.1 to 0.35 eV. With spin–orbit shifts added, HSE06's one-electron levels missed 21 measured depths by 0.30 eV on average (14% of the gap, against a mark of 10%), mostly by being shallower, and ordered 87% of clearly different pairs rightly. Its charge transition levels missed 12 by 0.29 eV (15%), the screened hybrid's by 0.27 (14%), and both ordered only 55% rightly. HSE06 had the measured type of doping in 24 of 26 cases, and the site, shape or spin in 10 of 14, some of them measured on thicker crystals, and two hosts' ionisation energies missed by 3% on average. Before doubtful measurements were set aside those were 25 of 29, 10 of 15 and, for three hosts, 6%. No formation energy was checked against a measurement. In r²SCAN+rVV10, and mostly in Mo and W dichalcogenides, a cell about twice as large moved formation energies and levels by 0.02 eV on average (under 1% of the mean energy or gap), though a shallow carrier's can move by 0.2. In that functional VASP repeated 49 formation energies to 0.02 eV on average (0.7% of their mean size), and 99 levels to under 0.01 eV (0.3% of the gap). In 59 cases from across this kind, a search with three times the starts found an HSE06 state that was over 0.1 eV lower (4% of a typical gap) at 10 of 195 charges, by up to 0.85 eV, though at none in a Mo or W dichalcogenide.", "definitions": "A defect counts as named while its guests stay near their sites and no other atom leaves its own by most of a bond. Other defects of the same atoms, such as swaps, weren't searched in full. Charge transition levels are thermodynamic, between the lowest shapes and spins found at each charge, and include the weakly screened energy of charging a sheet in vacuum. Of the band gaps, only the screened hybrid's and G₀W₀'s have that energy too, so a level just beyond another method's edge (a negative depth) can be inside a free sheet's gap. The screened hybrid's depths can be a few tenths of an eV too large, as its gap is mostly wider than G₀W₀'s and lacks spin–orbit coupling. A substrate or a dielectric would narrow the gap, and make donors and acceptors shallower. A carrier spreads over the cell if its mean weight on the outer half of the atoms is over 60% of that on all. A charge that is only such a carrier isn't counted, and a method that doesn't hold a charge has no value for its levels. A defect that is positive at mid-gap acts as a donor, and one that is negative as an acceptor, while a neutral one may still be a deep trap. There two charges are given where a level lies within 0.1 eV, and a neutral defect's spread carrier counts as given up. The screening length is 2π times the in-plane polarisability. One-electron levels are Kohn–Sham eigenvalues above that method's valence band, aligned by the far atoms with no charge correction. They're among the ten bands on either side of the last filled one, less those that spread over the cell. Without spin or spin–orbit coupling each holds two electrons. HSE06's solid reservoirs have r²SCAN+rVV10's cells, which are scaled to its own minimum unless they hold layers, chains or molecules. In a limit that is rich in one of the host's elements, the monolayer sets the other's, and no further compound is considered. A method in which the monolayer is unstable against its elements has no such limits. Heights count from the bent sheet, and nearest atoms are in Å from the defect's middle, with z along the normal. Moments are Hirshfeld's. A small v is a vacancy.", "notes": ["This semiconducting 2H form of WTe₂ is metastable. In r²SCAN+rVV10 the 1T′ monolayer is 0.12 eV lower for each formula unit.", "In HSE06 the level to the charge +2 lies well inside the valence band, and isn't listed.", "In HSE06 the level to the charge -2 lies well inside the conduction band, and isn't listed."], "host_values": {"lattice_constants_Å": {"HSE06": [3.52], "r²SCAN+rVV10": [3.538], "rev-vdW-DF2": [3.541]}, "bonds_in_HSE06_Å": {"W–Te": [2.71]}, "band_gap_eV": {"HSE06": 1.53, "screened hybrid": 1.9, "r²SCAN+rVV10": 1.18, "rev-vdW-DF2": 1.1, "r²SCAN+rVV10 with spin–orbit coupling": 0.86, "G₀W₀ from r²SCAN, on HSE06's structure": 1.71}, "valence_band_from_the_vacuum_eV": {"HSE06": -5.0, "screened hybrid": -5.2, "r²SCAN+rVV10": -4.88, "rev-vdW-DF2": -4.9, "r²SCAN+rVV10 with spin–orbit coupling": -4.59}, "static_screening_length_in_r²SCAN+rVV10_Å": 61.4, "carriers_trapped_by_the_perfect_sheet": {"about": "In the same cells and methods, the sheet with no defect was searched for a pair of holes or of electrons that traps itself, from joined atoms and broken bonds, and in HSE06 for a single carrier, from a few distortions. A positive depth means that they are lower trapped than in the band, and a negative one that the state is metastable. No barrier to trapping was calculated, and none of this was checked against a measurement.", "states": [{"carriers": "an electron", "structure_in_HSE06": "No bond is made or broken. The largest moment is 0.49 μB, on W.", "transition": "(0/-1)", "below_the_conduction_band_eV": {"HSE06": -0.28, "screened hybrid": -0.08}}]}, "formation_energy_eV_per_formula_unit": {"HSE06": -0.39, "r²SCAN+rVV10": 0.01, "rev-vdW-DF2": 0.06}}, "formation_energy_when_neutral_eV": {"from bcc W and solid Te (P3_121)": {"HSE06": 4.88, "r²SCAN+rVV10": 4.81, "rev-vdW-DF2": 4.53}, "W-rich": {"HSE06": 4.68}, "Te-rich": {"HSE06": 5.27}}, "charge_with_the_Fermi_level_at_mid_gap": {"HSE06": "0", "screened hybrid": "0", "r²SCAN+rVV10": "0", "rev-vdW-DF2": "0"}, "charges_stable_within_the_gap": {"HSE06": [1, 0, -1], "screened hybrid": [1, 0, -1]}, "charge_transition_levels": [{"transition": "(+1/0)", "from_the_vacuum_eV": {"HSE06": -4.54, "screened hybrid": -4.49, "r²SCAN+rVV10": -4.54, "rev-vdW-DF2": -4.64, "r²SCAN+rVV10 with spin–orbit coupling": -4.51}, "above_the_valence_band_eV": {"HSE06": 0.46, "screened hybrid": 0.71, "r²SCAN+rVV10": 0.34, "rev-vdW-DF2": 0.25, "r²SCAN+rVV10 with spin–orbit coupling": 0.08}, "below_the_conduction_band_eV": {"HSE06": 1.06, "screened hybrid": 1.19, "r²SCAN+rVV10": 0.84, "rev-vdW-DF2": 0.84, "r²SCAN+rVV10 with spin–orbit coupling": 0.77}}, {"transition": "(0/-1)", "from_the_vacuum_eV": {"HSE06": -3.98, "screened hybrid": -4.02, "r²SCAN+rVV10": -4.04, "rev-vdW-DF2": -4.05, "r²SCAN+rVV10 with spin–orbit coupling": -4.01}, "above_the_valence_band_eV": {"HSE06": 1.02, "screened hybrid": 1.18, "r²SCAN+rVV10": 0.84, "rev-vdW-DF2": 0.84, "r²SCAN+rVV10 with spin–orbit coupling": 0.58}, "below_the_conduction_band_eV": {"HSE06": 0.51, "screened hybrid": 0.72, "r²SCAN+rVV10": 0.34, "rev-vdW-DF2": 0.25, "r²SCAN+rVV10 with spin–orbit coupling": 0.27}}], "agreement_of_the_methods": "HSE06, r²SCAN+rVV10 and rev-vdW-DF2 agree on the sign of the formation energy from the elements, and span 0.35 eV, or 7% of the largest. HSE06, screened hybrid, r²SCAN+rVV10 and rev-vdW-DF2 agree on its charge at mid-gap. From the vacuum, the 4 functionals' (+1/0) levels span 0.15 eV, or 10% of HSE06's gap. From the vacuum, the 4 functionals' (0/-1) levels span 0.07 eV, or 5% of HSE06's gap.", "states": [{"charge": 1, "method": "HSE06", "net_spin_μB": 1, "structure": "One W lies 0.62 Å inwards from a site of Te, with 3 W at 2.56 Å and 7 Te at 2.87 and 3.53 (×6) Å.", "largest_moments_μB": ["W 0.92", "Te 0.08"], "Bader_charges_e": ["W +0.28"], "one_electron_levels_in_the_gap_eV": {"HSE06": ["1.16 (×2): up, empty, 78% on W, 22% on Te", "1.37 (×2): up, empty, 66% on W, 34% on Te", "1.29 (×2): down, empty, 79% on W, 22% on Te", "1.38 (×2): down, empty, 65% on W, 35% on Te"], "r²SCAN+rVV10 with spin–orbit coupling": ["0.60: empty", "0.63: empty", "0.67: empty", "0.76 (×3): empty", "0.78: empty"]}, "charge_correction_eV": 0.67, "nearest_atoms": ["W 0.00 0.00 1.12", "W -1.93 1.12 -0.12", "W 0.00 -2.23 -0.13", "W 1.93 1.12 -0.13", "Te 0.00 0.00 -1.75", "Te -1.73 3.01 1.80", "Te 3.46 0.00 1.80", "Te 1.73 3.01 1.80", "Te -3.47 0.00 1.80", "Te 1.74 -2.99 1.80", "Te -1.74 -3.00 1.80", "W 3.38 -1.95 -0.06", "W -3.39 -1.95 -0.06", "W 0.00 3.92 -0.06"], "next_states_found": [{"higher_by_eV": {"HSE06": 0.29}, "net_spin_μB": 1, "structure": "One W lies 0.73 Å inwards and 0.59 Å sideways from a site of Te, with 4 W at 2.49 (×2), 2.68 and 3.60 Å and 3 Te at 2.79, 2.99 and 3.02 Å."}]}, {"charge": 0, "method": "HSE06", "net_spin_μB": 0, "structure": "One W lies 0.75 Å inwards and 0.71 Å sideways from a site of Te, with 4 W at 2.46 (×2), 2.74 and 3.50 Å and 3 Te at 2.80, 2.90 and 2.93 Å.", "Bader_charges_e": ["W +0.28"], "one_electron_levels_in_the_gap_eV": {"HSE06": ["0.18: filled, 71% on W, 29% on Te", "1.09: empty, 67% on W, 33% on Te", "1.19: empty, 80% on W, 20% on Te"], "r²SCAN+rVV10 with spin–orbit coupling": ["0.45 (×2): empty", "0.64 (×2): empty"]}, "nearest_atoms": ["W 0.00 0.00 0.99", "W 0.86 -1.97 -0.21", "W -1.32 1.70 -0.21", "W 2.21 1.30 0.03", "Te 0.49 0.29 -1.75", "Te -1.04 -2.59 1.75", "Te -2.80 0.42 1.77", "Te 3.98 0.24 1.76", "Te 2.20 3.34 1.78", "W -2.92 -1.65 -0.02", "Te -1.21 3.49 1.76", "Te 2.42 -2.79 1.78", "Te -1.17 -2.71 -1.87", "Te -2.97 0.36 -1.90"], "next_states_found": [{"higher_by_eV": {"HSE06": 0.09}, "net_spin_μB": 2, "structure": "One W lies 0.61 Å inwards and 0.55 Å sideways from a site of Te, with 4 W at 2.50 (×2), 2.70 and 3.64 Å and 3 Te at 2.95 and 3.02 (×2) Å."}, {"higher_by_eV": {"HSE06": 0.1}, "net_spin_μB": 0, "structure": "One W lies 0.62 Å inwards and 0.54 Å sideways from a site of Te, with 4 W at 2.50 (×2), 2.69 and 3.67 Å and 3 Te at 2.94 and 3.04 (×2) Å. Its moments are opposed (a broken-symmetry state), so this isn't a true gap between multiplets."}]}, {"charge": -1, "method": "HSE06", "net_spin_μB": 1, "structure": "One W lies 0.66 Å inwards and 0.69 Å sideways from a site of Te, with 4 W at 2.46 (×2), 2.74 and 3.53 Å and 3 Te at 2.88, 2.94 and 2.96 Å.", "largest_moments_μB": ["W 0.82", "W -0.08", "Te 0.06", "Te 0.06", "W -0.05", "Te 0.05"], "Bader_charges_e": ["W +0.22"], "one_electron_levels_in_the_gap_eV": {"HSE06": ["0.33: up, filled, 70% on W, 30% on Te", "0.43: up, filled, 67% on W, 33% on Te", "1.33: up, empty, 81% on W, 19% on Te", "0.33: down, filled, 70% on W, 30% on Te"], "r²SCAN+rVV10 with spin–orbit coupling": ["0.13 (×2): filled", "0.20: filled"]}, "charge_correction_eV": 0.66, "nearest_atoms": ["W 0.00 0.00 1.08", "W 0.87 -1.92 -0.19", "W -1.34 1.64 -0.20", "W 2.16 1.30 0.01", "Te -1.06 -2.60 1.75", "Te 0.47 0.30 -1.81", "Te -2.84 0.42 1.80", "Te 3.95 0.24 1.74", "Te 2.19 3.32 1.78", "W -2.95 -1.62 0.00", "Te -1.22 3.46 1.75", "Te 2.41 -2.79 1.80", "Te -1.17 -2.69 -1.83"], "next_states_found": [{"higher_by_eV": {"HSE06": 0.37}, "net_spin_μB": 3, "structure": "One W lies 0.62 Å inwards and 0.55 Å sideways from a site of Te, with 4 W at 2.53 (×2), 2.74 and 3.59 Å and 3 Te at 2.90 and 3.02 (×2) Å."}]}], "lowest_neutral_shapes_of_the_search": [{"method": "r²SCAN+rVV10, roughly, in the small cell", "above_the_lowest_eV": 0.0, "net_spin_μB": 0, "structure": "One W lies 0.73 Å inwards and 0.69 Å sideways from a site of Te, with 4 W at 2.46 (×2), 2.76 and 3.54 Å and 3 Te at 2.83 and 2.95 (×2) Å."}, {"method": "r²SCAN+rVV10, roughly, in the small cell", "above_the_lowest_eV": 0.11, "net_spin_μB": 2, "structure": "One W lies 0.64 Å inwards and 0.31 Å sideways from a site of Te, with 4 W at 2.56 (×2), 2.64 and 3.75 Å and 5 Te at 2.85, 3.25 (×2), 3.57 and 3.60 Å."}, {"method": "r²SCAN+rVV10, roughly, in the small cell", "above_the_lowest_eV": 0.56, "net_spin_μB": 0, "structure": "One W lies 0.19 Å inwards and 0.27 Å sideways from a site of Te, with 3 W at 2.40, 2.48 and 2.50 Å and 4 Te at 3.26, 3.31, 3.44 and 3.52 Å. Of the host's atoms, these have drawn together: W–W from 3.54 to 3.11 Å and W–W from 3.54 to 3.19 Å."}, {"method": "r²SCAN+rVV10, roughly, in the small cell", "above_the_lowest_eV": 0.57, "net_spin_μB": 0, "structure": "One W lies 0.41 Å from the sheet's middle plane, in a hollow, with 4 W at 2.51, 2.56, 2.78 and 3.25 Å and 6 Te at 2.66, 2.71, 2.84, 2.98, 3.04 and 3.19 Å. One W lies 1.04 Å along the normal and 1.17 Å sideways from a site of W, with 4 W at 2.51, 2.59, 3.08 and 3.88 Å and 4 Te at 2.71, 2.79, 2.82 and 2.99 Å. From it, that site's other neighbours are 2 Te at 3.93 and 4.55 Å. A site of Te is empty, and around it W–W is 2.93 Å, against 3.54 Å in the perfect sheet. Those two sites are 2.72 Å apart. Of the host's atoms, these have drawn together: W–W from 3.54 to 2.93 Å and W–W from 3.54 to 3.17 Å. The sheet bends by 0.2 Å across the cell."}], "run_times": ["r²SCAN+rVV10 single point in our DFT code (36 atoms): 15 s on 4 vCPUs (AMD EPYC).", "r²SCAN+rVV10 rough relaxations of the search, up to eight in turn, in our DFT code, 18 runs (36 atoms): 53 to 1,866 s each on 4 vCPUs (AMD EPYC, Intel Xeon).", "relaxations with a learned potential, and not DFT (36 atoms): 3 s on one shared H100.", "relaxations with the learned potential PET-MAD, and not DFT (36 atoms): 95 s on 16 vCPUs (AMD EPYC).", "r²SCAN+rVV10 single point in our DFT code, 7 runs (108 atoms): 35 to 229 s each on 16 vCPUs (AMD EPYC, Intel Xeon).", "r²SCAN+rVV10 relaxation in our DFT code, 13 runs (108 atoms): 76 to 394 s each on 16 vCPUs (AMD EPYC, Intel Xeon).", "HSE06 single point in our DFT code (108 atoms): 13 s on one H100.", "HSE06 relaxation in our DFT code, 16 runs (108 atoms): 13 to 26 s each on one H200.", "HSE06 search for a lower electronic state in our DFT code, 5 runs (108 atoms): 39 to 54 s each on one H200.", "HSE06 search for a lower electronic state in our DFT code (108 atoms): 56 s on one H100.", "r²SCAN+rVV10 search for a lower electronic state in our DFT code, 7 runs (108 atoms): 306 to 747 s each on 16 vCPUs (AMD EPYC, Intel Xeon).", "screened hybrid single point in our DFT code (108 atoms): 33 s on one H200.", "screened hybrid single point with a search for a lower electronic state in our DFT code, 5 runs (108 atoms): 44 to 140 s each on one H200.", "rev-vdW-DF2 single point in our DFT code (108 atoms): 26 s on 16 vCPUs (AMD EPYC).", "rev-vdW-DF2 relaxation with a search for a lower electronic state in our DFT code, 5 runs (108 atoms): 72 to 251 s each on 16 vCPUs (AMD EPYC, Intel Xeon).", "r²SCAN+rVV10 spin–orbit single point in our DFT code (108 atoms): 17 s on one H200.", "r²SCAN+rVV10 spin–orbit single point with a search for a lower electronic state in our DFT code, 5 runs (108 atoms): 19 to 52 s each on one H200."]}